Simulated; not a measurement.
{"formula": "V2Se3", "space_group": "P-1", "property": "band gap", "method": {"name": "HSE06, without phonons or spin–orbit coupling", "program": "dft", "known_error": "In our tests HSE06 and r²SCAN disagreed on which magnets are half-metals, as on Co₂MnSi and Co₂FeSi, and we have no test of one spin's gap against measurement."}, "notes": ["HSE06 exaggerates a metal's splitting of the spins, and can make a half-metal of one that really has no such gap, or no moments.", "The calculation keeps the crystal's symmetry, so it could miss a gap that needs orbitals or charges to order, or atoms to pair.", "The remaining notes are on the crystal's structure and ground state.", "Without a U, r²SCAN can turn an insulating sulfide or selenide with moments into a metal, as r²SCAN did GaV₄S₈ in our tests, though most such metals had no gap in HSE06 either.", "r²SCAN can give a metal moments that are too large, or that the real one lacks, and can choose the wrong order.", "r²SCAN's large moments on V made several metals' volumes over 5% too large in our tests."], "structure": {"cell": {"a": 6.283, "b": 6.447, "c": 6.931, "alpha": 63.54, "beta": 62.33, "gamma": 58.34}, "sites": [["V", "1a", 0, 0, 0], ["V", "1h", 0.5, 0.5, 0.5], ["V", "2i", 0.1407, 0.2038, 0.4803], ["Se", "2i", 0.086, 0.4035, 0.7623], ["Se", "2i", 0.2465, 0.9119, 0.2572], ["Se", "2i", 0.4112, 0.7722, 0.7275]], "relaxed_in": "r²SCAN", "starting_structure": "a calculated one from the Alexandria database"}, "values": {"band_gap_eV": 0.0, "gap_of_one_spin_eV": 1.2}, "ground_state": {"method": "r²SCAN", "program": "dft", "energy_above_hull_meV_per_atom": 22, "band_gap_eV": 0.0, "magnetic_order": "ferromagnetic"}, "notes_on_the_results": {"notes": ["The valence and conduction bands overlap, by at least 0.07 eV.", "It is a half-metal in HSE06: the minority spin has a gap of 1.20 eV, with the Fermi level about 0.2 eV above the gap's lower edge.", "In r²SCAN it is a half-metal too.", "The remaining notes are on the crystal's structure and ground state.", "Another structure of this formula, one built by analogy in space group P-1 too but with its atoms arranged differently, lies 18 meV per atom below the crystal."]}, "run_times": {"this_property": ["HSE06 single point with band energies, 2 runs (10 atoms, 100 k-points, bands at 17 k-points, spin-polarised): 20 to 21 min each on 16 vCPUs (AMD EPYC).", "PBEsol+U single point, 6 runs (10 atoms, 12 k-points, spin-polarised): 8 to 12 s each on 4 vCPUs (AMD EPYC), summing to 63 s.", "PBEsol+U search for the lowest filling of the orbitals (10 atoms, 12 k-points, spin-polarised, light settings): 85 s on 4 vCPUs (AMD EPYC).", "Together these used 11 vCPU-hours."]}}